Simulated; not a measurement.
{"formula": "Ba4Ir3O10", "space_group": "Cmce", "property": "electric field gradients and quadrupole couplings", "method": {"name": "r²SCAN", "program": "dft", "known_error": "These runs use the DFT code's usual PAW data, as the ground state did."}, "notes": ["The gradients are for atoms at rest. Vzz is the tensor's principal value of largest size. A coupling is the size of eQVzz/h, for the isotope's tabulated quadrupole moment Q (Stone, IAEA, INDC(NDS)-0833, 2021). A site's number counts its element's sites in the structure's order.", "Spin–orbit coupling is left out, which can move the gradients at and beside Ir. In our tests it moved some heavy elements' by next to nothing, and Bi's in Bi₂Se₃ by over half.", "The gradients are those of the magnetic state, whose order, uneven filling of the orbitals or slight distortion can give a site a gradient or an asymmetry that the structure's symmetry forbids. Where it makes a site's atoms differ, the largest is given. An NQR line leaves out the hyperfine field of that order, which would split it.", "The gradient at Ir depends on how its open d shell is filled, which spin–orbit coupling, left out here, can change. In our tests on four salts of Fe with nearly degenerate d orbitals, the splittings were mostly 1.6 to 3 times too large.", "The remaining notes are on the crystal's structure and ground state.", "Without a U, r²SCAN can turn an insulating oxide or halide with moments into a metal.", "r²SCAN can give a metal moments that are too large, or that the real one lacks, and can choose the wrong order."], "caution": "The crystal's structure or ground state is in some doubt; see the notes after the results.", "structure": {"cell": {"a": 5.775, "b": 13.263, "c": 13.262}, "sites": [["Ba", "8f", 0, 0.0393, 0.3606], ["Ba", "8f", 0, 0.2425, 0.1196], ["Ir", "4a", 0, 0, 0], ["Ir", "8f", 0, 0.121, 0.8514], ["O", "8e", 0.25, 0.3925, 0.25], ["O", "8f", 0, 0.0392, 0.1484], ["O", "8f", 0, 0.2309, 0.3391], ["O", "16g", 0.2292, 0.1125, 0.9671]], "relaxed_in": "r²SCAN", "starting_structure": "a measured one from the Crystallography Open Database"}, "values": {"sites": {"Ba1": {"Vzz_1e21_V_per_m2": 8.0, "asymmetry": 0.79, "isotope": "137Ba", "quadrupole_coupling_size_MHz": 45.7, "highest_NQR_line_MHz": 25.1}, "Ba2": {"Vzz_1e21_V_per_m2": 3.57, "asymmetry": 0.15, "isotope": "137Ba", "quadrupole_coupling_size_MHz": 20.4, "highest_NQR_line_MHz": 10.2}, "Ir1": {"Vzz_1e21_V_per_m2": 30.0, "asymmetry": 0.17, "Vzz_axis": "at 56° to its shortest bond (to O)", "isotope": "191Ir", "quadrupole_coupling_size_MHz": 592, "highest_NQR_line_MHz": 297}, "Ir2": {"Vzz_1e21_V_per_m2": 25.4, "asymmetry": 0.03, "Vzz_axis": "at 74° to its shortest bond (to O)", "isotope": "191Ir", "quadrupole_coupling_size_MHz": 502, "highest_NQR_line_MHz": 251}, "O1": {"Vzz_1e21_V_per_m2": 12.8, "asymmetry": 0.35, "isotope": "17O", "quadrupole_coupling_size_MHz": 7.93, "highest_NQR_line_MHz": 2.33}, "O2": {"Vzz_1e21_V_per_m2": -10.6, "asymmetry": 0.37, "isotope": "17O", "quadrupole_coupling_size_MHz": 6.58, "highest_NQR_line_MHz": 1.92}, "O3": {"Vzz_1e21_V_per_m2": 10.8, "asymmetry": 0.34, "isotope": "17O", "quadrupole_coupling_size_MHz": 6.68, "highest_NQR_line_MHz": 1.96}, "O4": {"Vzz_1e21_V_per_m2": -10.9, "asymmetry": 0.09, "isotope": "17O", "quadrupole_coupling_size_MHz": 6.75, "highest_NQR_line_MHz": 2.02}}}, "ground_state": {"method": "r²SCAN", "program": "dft", "energy_above_hull_meV_per_atom": 0, "magnetic_order": "ferromagnetic", "kind_of_order_is_decided_in_this_method": false}, "notes_on_the_results": {"notes": ["By Löwdin's projections in the DFT code, Ir1's d orbitals hold 7.14 electrons, and dxy + dx²−y² − (dxz + dyz)/2 − dz² is +0.47, with z along the axis of Vzz; Ir2's d orbitals hold 7.04 electrons, and dxy + dx²−y² − (dxz + dyz)/2 − dz² is +0.32, with z along the axis of Vzz. These counts move charge from anions to cations, so they compare only between sites with like neighbours, and to about 0.03 electron. A positive imbalance makes Vzz more positive, but uneven p orbitals, which aren't counted, often outweigh it.", "The gradient at Ir1 and Ir2 is less sure than the known error says.", "At Ba1, Ba2, O1, O2, O3 and O4, a coarser mesh of k-points may change the gradient by up to a quarter, or by 0.04 × 10²¹ V/m² where it is small.", "The remaining notes are on the crystal's structure and ground state.", "The magnetic order is undecided, since the lowest states are too close to rank with confidence.", "We don't give the ground state's band gap and the band gap with spin–orbit coupling, which are in doubt."]}, "run_times": {"this_property": ["r²SCAN single point with electric field gradients (34 atoms, 192 k-points, spin-polarised): 97 s on 16 vCPUs (Intel Xeon).", "r²SCAN single point with electric field gradients on a coarser k-mesh as a check (34 atoms, 144 k-points, spin-polarised): 43 s on 16 vCPUs (Intel Xeon).", "r²SCAN single point (34 atoms, 80 k-points, spin-polarised): 48 s on 16 vCPUs (AMD EPYC).", "Together these used 50 vCPU-minutes."]}}